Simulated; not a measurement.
{"defect": "a vacancy of In", "place": "7.7 Å into the In₀.₅Ga₀.₅P from interface 2, the (001) interface of In₀.₅Ga₀.₅P under GaAs", "stack": "In₀.₅Ga₀.₅P on GaAs(001)", "series": ["the In vacancy in a stack of In₀.₅Ga₀.₅P on GaAs(001), by its depth at interface 1, the (001) interface of GaAs under In₀.₅Ga₀.₅P"], "model": "The clean cell has 192 atoms and is 11.3 × 11.3 Å in the plane. It repeats 18 Å of GaAs and 16 Å of In₀.₅Ga₀.₅P, with no vacuum. The cell is a coherent (001) superlattice of 18 Å of GaAs and 16 Å of In₀.₅Ga₀.₅P, with GaAs's r²SCAN lattice constant in the plane (a = 5.668 Å). The In₀.₅Ga₀.₅P is compressed by 0.2%. An alloy is ordered, so that each site's four neighbours have their sublattice's mean composition, and its band edges differ somewhat from a random one's. Both interfaces have Ga–P bonds. It was built from the ideal lattices, and r²SCAN relaxed its atoms and its period.", "method": "Plane-wave PAW DFT in our DFT code, with waves that fade out about a cutoff of 510 eV and end at 561, the one k-point (¼, ¼, ¼) and 0.01 eV of Gaussian smearing. The meta-GGA r²SCAN and the screened hybrid HSE06 each relaxed all the atoms, at a fixed lattice. The learned potential PET-MAD, which knows no charge, relaxed 72 starts near this site and proposed 32 forms. Rough neutral single points, and then the relaxed states' orbitals, suggested which charges could be stable with the Fermi level between about -0.4 and 1.5 eV on HSE06's scale below. No charge past ±4 was tried, nor past ±2 in a cell that differs from the clean one only by an O atom or an added H. r²SCAN relaxed the likeliest forms, and some that were built by rule, with the charge +3, +1, 0, −1, −2 or −3. In each charge that it held, it also relaxed any new form among the lowest two that another learned potential found from those forms and 32 or more distortions. That search had two rounds, whose starts and forms are counted together, repeats included. The second had more and other distortions, and handed up to twice as many forms to r²SCAN. In the end each charge's Gaussian was moved across the layers from the defect's centre, by its fitted dipole over that charge and by 4 Å at most. The dipole was fitted again there, and that correction is the one used unless it gave a lower energy. The forms were then ranked again. HSE06 relaxed the lowest of them and further starts, with the charge +1, 0, −1, −2 or −3. Each charge's lowest state was then solved again, in every functional, with a free spin and a search for lower electronic states. A charge counts only if it stays at the defect. Its periodic images are removed by this study's own solution of Komsa and Pasquarello's model, with a Gaussian charge and a fitted dipole between layers of calculated permittivity, lined up at the far atoms. As a check, HSE06 relaxed each state again in a cell of twice the area, without that search. A layer's band edges are calculated apart, in the same functional on a k-mesh, and lined up by the potential at its inner atoms. They are the bulk material's, and lack a thin layer's confinement, though a monolayer's are those of the lone sheet. A crystal's have r²SCAN's shift from spin–orbit coupling, which nothing else has, and a glass's lie in the tails of its bands. No energy has vibrations or temperature.", "known_errors": "Against 10 measured levels of dangling bonds at Si and SiC under SiO₂, HSE06 was 0.58 eV off on average (28% of the gap). That failed our check, as it did no better between like cases than predicting no change. On Si its +1/0 levels were on average 0.31 eV too low (28%), and its 0/−1 levels 0.13 eV too high (12%). On SiC those of a C adatom over a second-layer C, which may not be the measured centre, were 2.01 eV too high (62%). Against 46 measured levels of main-group defects in bulk crystals, placed in the middle of such stacks' channels, HSE06 gave a value for 43, and was 0.13 eV off on average (7% of the gap). That missed our marks, but beat predicting no change between like cases. Against 24 measured levels of transition metals placed likewise, HSE06 was 0.18 eV off on average (13% of the gap). That passed our check. Against 7 measured valence offsets of heterojunctions, HSE06 was 0.12 eV off on average (23% of their size). That missed our marks, but beat predicting no change between like cases. HSE06's isotropic hyperfine couplings were a median of 22% from 9 measured ones. That missed our marks, but beat predicting no change between like cases. A 4×4 k-mesh moved r²SCAN's formation energies of seven defects by up to 0.03 eV (about 1%) in a stack on Si that is 12 Å wide, and a Si vacancy's by 0.18 eV (about 5%) in one of 11 Å. The search for forms had one round unless the method says two, and it can miss a lower one, above all in a glass. After one round, a harder search put some charge over 0.1 eV lower in r²SCAN in 18 of 70 random defects, by 0.55 eV on average (19% of those formation energies) and up to 1.3. After two, a third round did so in 8 of 50 others, by 0.47 eV on average (23% of those formation energies) and up to 1.0. A state with fewer than two unpaired electrons had our DFT code's light search for lower electronic states, and its standard one lowered none of 180 such states. In 139 defects, VASP's r²SCAN levels on the same structures differed by 0.02 eV on average (0.8% of the first layer's HSE06 gap).", "notes": ["In HSE06's charge +1, 0 and −1 a neighbouring P has moved into the vacant site and left its own, which makes another defect. So a level between such a charge and another joins two different defects.", "In charge −1 the atoms ended in different forms in HSE06 and r²SCAN, so part of their difference is one of structure.", "In r²SCAN charge −1 has another spin than in HSE06."], "conventions": "Edges, levels and orbitals count from each functional's own valence edge of GaAs, where that layer comes nearest to the defect. A formation energy has the Fermi level there, and exchanges atoms with tetragonal In. A solid element has its r²SCAN structure, a dense k-mesh, and no spin unless it's Cr, Mn, Fe, Co or Ni. A hybrid's energy for a metal is a doubtful zero, as the program often warned there of an unstable state, and its search lowered Co and Ni by 0.1 to 0.3 eV an atom. Atoms keep their numbers in the clean stack. The near atoms' places count from the defect's centre, with z across the layers. Each is at its periodic image nearest that, so a bond may cross the cell's edge. An IAO charge is an atom's charge in our DFT code's intrinsic atomic orbitals. A distortion includes any shift of whole layers against each other, which so small a cell can exaggerate.", "the_site_in_the_clean_stack_in_HSE06": {"atoms": [{"atom": "In148", "bonds_angstrom": ["P 2.523", "P 2.523", "P 2.525", "P 2.525"], "bond_angles_degrees": [105.4, 105.4, 111.3, 111.4, 111.4, 112.1], "iao_charge": 0.3}], "distances_between_its_neighbours_angstrom": [4.02, 4.02, 4.17, 4.17, 4.17, 4.19]}, "band_edges_eV": {"HSE06": {"GaAs": {"valence": 0.0, "conduction": 1.25}, "In₀.₅Ga₀.₅P": {"valence": -0.36, "conduction": 1.4}}, "HISS": {"GaAs": {"valence": 0.0, "conduction": 1.62}, "In₀.₅Ga₀.₅P": {"valence": -0.39, "conduction": 1.76}}, "TASK": {"GaAs": {"valence": 0.0, "conduction": 1.56}, "In₀.₅Ga₀.₅P": {"valence": -0.33, "conduction": 1.79}}, "r²SCAN": {"GaAs": {"valence": 0.0, "conduction": 0.85}, "In₀.₅Ga₀.₅P": {"valence": -0.31, "conduction": 1.05}}, "G₀W₀ from HSE06, in the bulk crystal, on HSE06's scale, with no like correction to the defect's levels": {"known_error": "G₀W₀'s edges aren't shown to be better than the hybrids'. It has no vertex terms or vibrations, its gap of Si is 1.41 eV, or 26% over the 1.12 measured at room temperature, and a start from r²SCAN made seven crystals' gaps 6 to 15% narrower.", "GaAs": {"valence": -0.58, "conduction": 0.91}, "In₀.₅Ga₀.₅P": {"valence": -0.95, "conduction": 1.04}}}, "lowest held charges as the Fermi level rises through the gap of GaAs": {"HSE06": ["+1", "−3"], "HISS": ["+1", "−2", "−3"], "TASK": ["+1", "−2", "−3"], "r²SCAN": ["+1", "−2", "−3"]}, "charge_transition_levels": [{"charges": "+1/0", "eV": {"HSE06": 0.8, "HISS": 1.04, "TASK": 0.69, "r²SCAN": 0.51}, "against GaAs": {"in the gap": ["HSE06", "HISS", "TASK", "r²SCAN"]}, "in_HSE06": {"both_charges_can_be_the_lowest": false, "mass_weighted_distortion_angstrom_root_u": 6.7, "from the edges of GaAs, eV": {"over_valence": 0.8, "under_conduction": 0.45}, "from the edges of In₀.₅Ga₀.₅P, eV": {"over_valence": 1.16, "under_conduction": 0.6}, "at the fixed atoms of charge +1": {"vertical_level_eV": 1.23, "relaxation_energy_eV": 0.43}, "at the fixed atoms of charge 0": {"vertical_level_eV": 0.34, "relaxation_energy_eV": 0.47}, "eV in a cell of twice the area": 0.78}}, {"charges": "+1/−2", "eV": {"HSE06": 0.68, "HISS": 0.81, "TASK": 0.48, "r²SCAN": 0.4}, "against GaAs": {"in the gap": ["HSE06", "HISS", "TASK", "r²SCAN"]}}, {"charges": "+1/−3", "eV": {"HSE06": 0.68, "HISS": 0.83, "TASK": 0.52, "r²SCAN": 0.42}, "against GaAs": {"in the gap": ["HSE06", "HISS", "TASK", "r²SCAN"]}, "in_HSE06": {"both_charges_can_be_the_lowest": true, "mass_weighted_distortion_angstrom_root_u": 17.2, "note": "The two charges differ in their bonds, so the distortion and any relaxation energy include that rebonding, which may have a barrier.", "from the edges of GaAs, eV": {"over_valence": 0.68, "under_conduction": 0.57}, "from the edges of In₀.₅Ga₀.₅P, eV": {"over_valence": 1.03, "under_conduction": 0.73}, "eV in a cell of twice the area": 0.64}}, {"charges": "0/−1", "eV": {"HSE06": 0.8, "HISS": 1.01, "TASK": 0.75, "r²SCAN": 0.43}, "against GaAs": {"in the gap": ["HSE06", "HISS", "TASK", "r²SCAN"]}, "in_HSE06": {"both_charges_can_be_the_lowest": false, "mass_weighted_distortion_angstrom_root_u": 4.1, "note": "The two charges differ in their bonds, so the distortion and any relaxation energy include that rebonding, which may have a barrier.", "from the edges of GaAs, eV": {"over_valence": 0.8, "under_conduction": 0.45}, "from the edges of In₀.₅Ga₀.₅P, eV": {"over_valence": 1.15, "under_conduction": 0.61}, "at the fixed atoms of charge 0": {"vertical_level_eV": 1.05, "relaxation_energy_eV": 0.26}, "at the fixed atoms of charge −1": {"vertical_level_eV": 0.5, "relaxation_energy_eV": 0.29}, "eV in a cell of twice the area": 0.76}}, {"charges": "−1/−2", "eV": {"HSE06": 0.43, "HISS": 0.36, "TASK": 0.01, "r²SCAN": 0.24}, "against GaAs": {"in the gap": ["HSE06", "HISS", "TASK", "r²SCAN"]}, "in_HSE06": {"both_charges_can_be_the_lowest": false, "mass_weighted_distortion_angstrom_root_u": 19.2, "note": "The two charges differ in their bonds, so the distortion and any relaxation energy include that rebonding, which may have a barrier.", "from the edges of GaAs, eV": {"over_valence": 0.43, "under_conduction": 0.82}, "from the edges of In₀.₅Ga₀.₅P, eV": {"over_valence": 0.79, "under_conduction": 0.97}, "at the fixed atoms of charge −2": {"vertical_level_eV": 0.2, "relaxation_energy_eV": 0.23}, "eV in a cell of twice the area": 0.37}}, {"charges": "−2/−3", "eV": {"HSE06": 0.67, "HISS": 0.92, "TASK": 0.65, "r²SCAN": 0.5}, "against GaAs": {"in the gap": ["HSE06", "HISS", "TASK", "r²SCAN"]}, "in_HSE06": {"both_charges_can_be_the_lowest": false, "mass_weighted_distortion_angstrom_root_u": 3.5, "from the edges of GaAs, eV": {"over_valence": 0.67, "under_conduction": 0.57}, "from the edges of In₀.₅Ga₀.₅P, eV": {"over_valence": 1.03, "under_conduction": 0.73}, "at the fixed atoms of charge −2": {"vertical_level_eV": 0.98, "relaxation_energy_eV": 0.31}, "at the fixed atoms of charge −3": {"vertical_level_eV": 0.47, "relaxation_energy_eV": 0.21}, "eV in a cell of twice the area": 0.64}}], "U = E(q+1) + E(q−1) − 2E(q), in eV, by q": {"0": {"HSE06": -0.01, "HISS": -0.04, "TASK": 0.06, "r²SCAN": -0.08}, "−1": {"HSE06": -0.36, "HISS": -0.64, "TASK": -0.74, "r²SCAN": -0.19}, "−2": {"HSE06": 0.24, "HISS": 0.56, "TASK": 0.65, "r²SCAN": 0.26}}, "charge_states": [{"charge": "+1", "formation_energy_eV": {"HSE06": 2.98, "HISS": 3.47, "r²SCAN": 3.27}, "in_HSE06": {"net_spin_moment_mu_B": 0, "atoms": [{"atom": "P158", "bonds_angstrom": {"P156": 2.23, "P140": 2.257, "P142": 2.28}, "bond_angles_degrees": [105.9, 107.5, 108.1], "iao_charge": 0.1, "iao_charge_in_the_clean_stack": -0.23}, {"atom": "P156", "bonds_angstrom": {"P158": 2.23, "Ga151": 2.415, "Ga168": 2.458, "In163": 2.592}, "bond_angles_degrees": [102.9, 106.2, 108.0, 108.7, 112.8, 117.2], "iao_charge": -0.09, "iao_charge_in_the_clean_stack": -0.23}, {"atom": "P142", "bonds_angstrom": {"P158": 2.28, "Ga134": 2.467, "Ga149": 2.484, "In131": 2.565}, "bond_angles_degrees": [106.2, 106.3, 107.0, 111.4, 112.6, 112.9], "iao_charge": -0.1, "iao_charge_in_the_clean_stack": -0.23}, {"atom": "P140", "bonds_angstrom": {"P158": 2.257, "Ga136": 2.424, "Ga152": 2.481, "In132": 2.591}, "bond_angles_degrees": [101.8, 107.7, 109.2, 109.7, 110.8, 116.6], "iao_charge": -0.1, "iao_charge_in_the_clean_stack": -0.23}, {"atom": "Ga150", "bonds_angstrom": {"P153": 2.402, "P141": 2.406, "P138": 2.479, "In164": 2.927}, "bond_angles_degrees": [98.9, 99.3, 102.1, 104.8, 107.2, 141.5], "iao_charge": 0.04, "iao_charge_in_the_clean_stack": 0.16}, {"atom": "In164", "bonds_angstrom": {"P173": 2.602, "P155": 2.606, "P172": 2.71, "Ga150": 2.927}, "bond_angles_degrees": [89.3, 96.3, 99.5, 103.4, 103.5, 156.7], "iao_charge": 0.19, "iao_charge_in_the_clean_stack": 0.3}, {"atom": "Ga166", "bonds_angstrom": {"P174": 2.299, "P170": 2.306, "P154": 2.313}, "bond_angles_degrees": [115.0, 116.3, 122.0], "iao_charge": 0.26, "iao_charge_in_the_clean_stack": 0.15}], "distances_across_the_defect_angstrom": {"P158–P156": 2.23, "P158–P140": 2.26, "P158–P142": 2.28, "P156–P140": 3.58, "P156–P142": 3.64, "P142–P140": 3.67}, "new_bonds_angstrom": {"P140–P158": 2.26, "P142–P158": 2.28, "Ga150–In164": 2.93, "P156–P158": 2.23}, "broken_bonds_angstrom": {"Ga150–P158": 3.94, "P158–In164": 3.61, "P158–Ga166": 4.46}, "largest_move_of_a_host_atom_angstrom": {"within 5 Å": 2.57, "beyond": 0.22}, "localised_orbitals": [{"eV": 1.2, "spin": "both", "filling": 0.0, "share_on_the_near_atoms": 0.51, "largest_shares": {"Ga166": 0.13, "Ga150": 0.07, "In164": 0.07, "P158": 0.06}}], "included_correction_for_periodic_images_eV": 0.05, "near_atoms_angstrom": {"P158": [0.11, 0.0, 0.03], "P142": [-1.23, 1.31, -1.27], "P140": [1.46, -1.2, -1.32], "P156": [1.45, 1.36, 1.18], "In164": [-0.5, -2.7, 2.35], "Ga134": [-2.7, -0.06, -2.71], "Ga168": [2.7, -0.07, 2.74], "Ga150": [-2.56, -2.89, 0.28], "Ga149": [-2.7, 2.81, 0.05], "In163": [-0.02, 2.79, 2.77], "In132": [0.01, -2.79, -2.77], "Ga152": [2.79, -2.8, 0.03], "In131": [0.11, 2.82, -2.85], "Ga136": [2.89, 0.06, -2.82], "Ga151": [2.88, 2.83, -0.09], "P138": [-3.92, -1.47, -1.23], "Ga166": [-3.11, 0.26, 3.11], "P172": [1.27, -1.48, 4.0], "P154": [-4.13, 1.43, 1.4], "P155": [1.44, -4.17, 1.41], "P141": [-1.48, -4.26, -1.38], "P174": [-1.53, 1.44, 4.29], "P153": [-4.14, -4.27, 1.43], "P173": [-1.58, -4.22, 4.17], "P170": [-4.19, -1.43, 4.25]}}, "change of HSE06's formation energy in a cell of twice the area, eV": 0.14, "higher_forms_without_the_electronic_search": {"r²SCAN": [{"eV_higher": 0.16, "net_spin_moment_mu_B": 0, "new_bonds_angstrom": {"P140–P158": 2.26, "P142–P158": 2.3, "P156–P158": 2.25, "In164–Ga166": 3.02}, "broken_bonds_angstrom": {"Ga150–P158": 4.42, "P158–In164": 3.6, "P158–Ga166": 3.96}}, {"eV_higher": 0.2, "net_spin_moment_mu_B": 0, "new_bonds_angstrom": {"In131–Ga149": 2.9, "P140–P142": 2.24, "P142–P156": 2.26, "P142–P158": 2.29}, "broken_bonds_angstrom": {"In131–P142": 3.64, "Ga134–P142": 4.49, "P142–Ga149": 3.94}}, {"eV_higher": 0.29, "net_spin_moment_mu_B": 0, "new_bonds_angstrom": {"In132–Ga136": 2.92, "P140–P142": 2.26, "P140–P156": 2.29, "P140–P158": 2.25}, "broken_bonds_angstrom": {"In132–P140": 3.61, "Ga136–P140": 3.96, "P140–Ga152": 4.44}}, {"eV_higher": 1.52, "net_spin_moment_mu_B": 0}]}}, {"charge": "0", "formation_energy_eV": {"HSE06": 3.78, "HISS": 4.51, "r²SCAN": 3.78}, "in_HSE06": {"net_spin_moment_mu_B": 1, "atoms": [{"atom": "P158", "bonds_angstrom": {"P156": 2.235, "P140": 2.253, "P142": 2.28}, "bond_angles_degrees": [106.1, 107.2, 108.5], "iao_charge": 0.12, "iao_charge_in_the_clean_stack": -0.23}, {"atom": "P156", "bonds_angstrom": {"P158": 2.235, "Ga151": 2.417, "Ga168": 2.468, "In163": 2.606}, "bond_angles_degrees": [102.6, 106.7, 108.7, 108.7, 112.0, 117.2], "iao_charge": -0.1, "iao_charge_in_the_clean_stack": -0.23}, {"atom": "P142", "bonds_angstrom": {"P158": 2.28, "Ga134": 2.464, "Ga149": 2.497, "In131": 2.559}, "bond_angles_degrees": [106.6, 106.7, 106.7, 111.5, 112.2, 112.7], "iao_charge": -0.1, "iao_charge_in_the_clean_stack": -0.23}, {"atom": "P140", "bonds_angstrom": {"P158": 2.253, "Ga136": 2.412, "Ga152": 2.488, "In132": 2.588}, "bond_angles_degrees": [102.1, 108.3, 108.5, 108.5, 111.8, 116.6], "iao_charge": -0.1, "iao_charge_in_the_clean_stack": -0.23}, {"atom": "Ga150", "bonds_angstrom": {"P141": 2.397, "P153": 2.401, "P138": 2.46, "In164": 2.951}, "bond_angles_degrees": [97.7, 101.5, 106.1, 106.9, 108.6, 134.4], "iao_charge": 0.03, "iao_charge_in_the_clean_stack": 0.16}, {"atom": "In164", "bonds_angstrom": {"P173": 2.636, "P172": 2.751, "P155": 2.77, "Ga150": 2.951}, "bond_angles_degrees": [82.9, 94.2, 94.4, 97.7, 99.5, 166.1], "iao_charge": 0.17, "iao_charge_in_the_clean_stack": 0.3}, {"atom": "Ga166", "bonds_angstrom": {"P174": 2.361, "P170": 2.378, "P154": 2.436}, "bond_angles_degrees": [103.2, 108.7, 109.0], "iao_charge": 0.05, "iao_charge_in_the_clean_stack": 0.15}], "distances_across_the_defect_angstrom": {"P158–P156": 2.24, "P158–P140": 2.25, "P158–P142": 2.28, "P156–P140": 3.59, "P156–P142": 3.63, "P142–P140": 3.68}, "new_bonds_angstrom": {"P140–P158": 2.25, "P142–P158": 2.28, "Ga150–In164": 2.95, "P156–P158": 2.24}, "broken_bonds_angstrom": {"Ga150–P158": 3.97, "P158–In164": 3.46, "P158–Ga166": 4.03}, "largest_move_of_a_host_atom_angstrom": {"within 5 Å": 2.57, "beyond": 0.2}, "hirshfeld_spins": {"Ga166": 0.22, "Ga150": 0.16, "In164": 0.08, "P174": 0.06}, "hyperfine_couplings_MHz": [{"atom": "Ga150", "isotope": "Ga-69", "isotropic": 1123.3, "principal_values": [1086.7, 1092.2, 1190.8]}, {"atom": "Ga166", "isotope": "Ga-69", "isotropic": 1022.2, "principal_values": [967.6, 971.8, 1127.0]}, {"atom": "In164", "isotope": "In-115", "isotropic": -644.7, "principal_values": [-680.6, -670.2, -583.4]}, {"atom": "P141", "isotope": "P-31", "isotropic": 132.5, "principal_values": [115.5, 117.8, 164.3]}], "localised_orbitals": [{"eV": 0.36, "spin": "up", "filling": 1.0, "share_on_the_near_atoms": 0.46, "largest_shares": {"Ga166": 0.18, "Ga150": 0.14, "In164": 0.08, "P174": 0.05}}, {"eV": 1.07, "spin": "down", "filling": 0.0, "share_on_the_near_atoms": 0.48, "largest_shares": {"Ga166": 0.17, "Ga150": 0.15, "In164": 0.09, "P141": 0.05}}, {"eV": 1.58, "spin": "up", "filling": 0.0, "share_on_the_near_atoms": 0.52, "largest_shares": {"P158": 0.11, "P142": 0.1, "Ga149": 0.07, "P140": 0.06}}, {"eV": 1.6, "spin": "down", "filling": 0.0, "share_on_the_near_atoms": 0.5, "largest_shares": {"P158": 0.11, "P142": 0.1, "Ga149": 0.06, "P140": 0.06}}], "included_correction_for_periodic_images_eV": -0.01, "near_atoms_angstrom": {"P158": [0.11, -0.02, 0.02], "P142": [-1.24, 1.28, -1.27], "P156": [1.44, 1.34, 1.19], "P140": [1.47, -1.21, -1.33], "In164": [-0.68, -2.43, 2.38], "Ga134": [-2.7, -0.07, -2.71], "Ga168": [2.72, -0.07, 2.76], "Ga149": [-2.73, 2.76, 0.08], "Ga150": [-2.6, -2.92, 0.19], "In132": [0.02, -2.8, -2.76], "In163": [-0.04, 2.77, 2.8], "Ga152": [2.77, -2.81, 0.06], "Ga166": [-2.7, -0.11, 2.91], "In131": [0.1, 2.82, -2.82], "Ga136": [2.89, 0.06, -2.81], "Ga151": [2.87, 2.83, -0.06], "P138": [-3.96, -1.48, -1.26], "P172": [1.3, -1.47, 4.03], "P154": [-4.03, 1.33, 1.47], "P155": [1.35, -4.07, 1.47], "P141": [-1.48, -4.3, -1.42], "P174": [-1.55, 1.42, 4.29], "P173": [-1.58, -4.18, 4.14], "P170": [-4.17, -1.41, 4.25], "P153": [-4.15, -4.28, 1.42]}}, "change of HSE06's formation energy in a cell of twice the area, eV": 0.12, "higher_forms_without_the_electronic_search": {"r²SCAN": [{"eV_higher": 0.17, "net_spin_moment_mu_B": 1, "new_bonds_angstrom": {"In132–Ga152": 2.91, "P140–P142": 2.25, "P140–P156": 2.29, "P140–P158": 2.26}, "broken_bonds_angstrom": {"In132–P140": 3.49, "Ga136–P140": 4.03, "P140–Ga152": 4.0}}, {"eV_higher": 0.64, "net_spin_moment_mu_B": 3}]}}, {"charge": "−1", "formation_energy_eV": {"HSE06": 4.58, "HISS": 5.52, "r²SCAN": 4.21}, "in_HSE06": {"net_spin_moment_mu_B": 0, "atoms": [{"atom": "P158", "bonds_angstrom": {"P156": 2.241, "P140": 2.255, "P142": 2.284}, "bond_angles_degrees": [106.3, 106.7, 108.6], "iao_charge": 0.14, "iao_charge_in_the_clean_stack": -0.23}, {"atom": "P156", "bonds_angstrom": {"P158": 2.241, "Ga151": 2.42, "Ga168": 2.478, "In163": 2.618}, "bond_angles_degrees": [102.8, 106.6, 108.3, 109.3, 111.5, 117.3], "iao_charge": -0.11, "iao_charge_in_the_clean_stack": -0.23}, {"atom": "P142", "bonds_angstrom": {"P158": 2.284, "Ga134": 2.466, "Ga149": 2.511, "In131": 2.559}, "bond_angles_degrees": [106.3, 106.9, 106.9, 111.5, 111.9, 113.0], "iao_charge": -0.1, "iao_charge_in_the_clean_stack": -0.23}, {"atom": "P140", "bonds_angstrom": {"P158": 2.255, "Ga136": 2.408, "Ga152": 2.503, "In132": 2.588}, "bond_angles_degrees": [102.2, 108.1, 108.1, 108.6, 111.9, 116.7], "iao_charge": -0.1, "iao_charge_in_the_clean_stack": -0.23}, {"atom": "Ga150", "bonds_angstrom": {"P141": 2.4, "P153": 2.436, "P138": 2.497, "In164": 2.777}, "bond_angles_degrees": [98.8, 101.1, 102.3, 107.8, 115.0, 129.6], "iao_charge": -0.04, "iao_charge_in_the_clean_stack": 0.16}, {"atom": "P155", "bonds_angstrom": {"Ga152": 2.351, "Ga167": 2.414, "In147": 2.503}, "bond_angles_degrees": [100.9, 106.2, 106.6], "iao_charge": -0.26, "iao_charge_in_the_clean_stack": -0.23}, {"atom": "In164", "bonds_angstrom": {"P173": 2.684, "Ga166": 2.766, "Ga150": 2.777, "P172": 2.866}, "bond_angles_degrees": [89.1, 90.4, 97.4, 100.3, 102.9, 166.2], "iao_charge": 0.16, "iao_charge_in_the_clean_stack": 0.3}, {"atom": "Ga166", "bonds_angstrom": {"P174": 2.366, "P170": 2.415, "P154": 2.489, "In164": 2.766}, "bond_angles_degrees": [98.2, 101.0, 103.4, 107.8, 113.0, 131.4], "iao_charge": -0.03, "iao_charge_in_the_clean_stack": 0.15}], "distances_across_the_defect_angstrom": {"P158–P156": 2.24, "P158–P140": 2.25, "P158–P142": 2.28, "P156–P140": 3.6, "P156–P142": 3.63, "P142–P140": 3.69}, "new_bonds_angstrom": {"P140–P158": 2.25, "P142–P158": 2.28, "Ga150–In164": 2.78, "P156–P158": 2.24, "In164–Ga166": 2.77}, "broken_bonds_angstrom": {"Ga150–P158": 3.9, "P155–In164": 2.98, "P158–In164": 3.3, "P158–Ga166": 3.95}, "largest_move_of_a_host_atom_angstrom": {"within 5 Å": 2.54, "beyond": 0.22}, "localised_orbitals": [{"eV": 0.54, "spin": "both", "filling": 1.0, "share_on_the_near_atoms": 0.45, "largest_shares": {"Ga150": 0.14, "Ga166": 0.14, "In164": 0.1, "P172": 0.05}}, {"eV": 1.77, "spin": "both", "filling": 0.0, "share_on_the_near_atoms": 0.36, "largest_shares": {"P158": 0.08, "P142": 0.07, "P140": 0.04, "Ga149": 0.04}}], "included_correction_for_periodic_images_eV": 0.04, "near_atoms_angstrom": {"P158": [0.11, -0.06, 0.03], "P142": [-1.25, 1.25, -1.25], "P156": [1.43, 1.32, 1.2], "P140": [1.47, -1.24, -1.32], "In164": [-0.88, -2.24, 2.31], "Ga134": [-2.71, -0.1, -2.7], "Ga150": [-2.51, -2.95, 0.18], "Ga149": [-2.74, 2.75, 0.1], "Ga168": [2.72, -0.09, 2.78], "Ga166": [-2.57, -0.14, 2.94], "In132": [0.01, -2.83, -2.75], "In163": [-0.05, 2.77, 2.81], "In131": [0.1, 2.79, -2.79], "Ga152": [2.78, -2.84, 0.09], "Ga151": [2.87, 2.81, -0.05], "Ga136": [2.89, 0.03, -2.79], "P138": [-3.96, -1.51, -1.27], "P154": [-4.0, 1.31, 1.5], "P172": [1.29, -1.49, 4.02], "P155": [1.34, -4.05, 1.5], "P141": [-1.48, -4.36, -1.46], "P174": [-1.56, 1.47, 4.34], "In147": [0.08, -5.65, 0.04], "P173": [-1.58, -4.12, 4.09], "P170": [-4.17, -1.37, 4.26], "P153": [-4.16, -4.28, 1.39], "Ga167": [2.74, -5.58, 2.74]}}, "change of HSE06's formation energy in a cell of twice the area, eV": 0.08, "higher_forms_without_the_electronic_search": {"HSE06": [{"eV_higher": 0.04, "net_spin_moment_mu_B": 2}], "r²SCAN": [{"eV_higher": 0.13, "net_spin_moment_mu_B": 0, "new_bonds_angstrom": {"P140–P158": 2.26, "P142–P158": 2.3, "Ga150–In164": 2.78, "P156–P158": 2.25, "In164–Ga166": 2.77}, "broken_bonds_angstrom": {"Ga150–P158": 3.89, "P155–In164": 2.98, "P158–In164": 3.27, "P158–Ga166": 3.95}}, {"eV_higher": 0.25, "net_spin_moment_mu_B": 0}, {"eV_higher": 0.28, "net_spin_moment_mu_B": 0, "new_bonds_angstrom": {"In132–Ga136": 2.78, "In132–Ga152": 2.76, "P140–P142": 2.25, "P140–P156": 2.29, "P140–P158": 2.26}, "broken_bonds_angstrom": {"In132–P140": 3.35, "In132–P141": 2.94, "Ga136–P140": 3.93, "P140–Ga152": 3.96}}, {"eV_higher": 0.63, "net_spin_moment_mu_B": 0, "new_bonds_angstrom": {"P140–P142": 2.39}, "broken_bonds_angstrom": {"P140–Ga152": 3.88, "P142–Ga149": 2.75}}]}}, {"charge": "−2", "formation_energy_eV": {"HSE06": 5.01, "HISS": 5.88, "r²SCAN": 4.46}, "in_HSE06": {"net_spin_moment_mu_B": 1, "atoms": [{"atom": "P158", "bonds_angstrom": {"Ga150": 2.349, "Ga166": 2.351, "In164": 2.496}, "bond_angles_degrees": [101.9, 102.3, 104.7], "iao_charge": -0.28, "iao_charge_in_the_clean_stack": -0.23}, {"atom": "P156", "bonds_angstrom": {"Ga168": 2.354, "Ga151": 2.362, "In163": 2.529}, "bond_angles_degrees": [100.6, 101.4, 107.0], "iao_charge": -0.26, "iao_charge_in_the_clean_stack": -0.23}, {"atom": "P142", "bonds_angstrom": {"Ga134": 2.335, "Ga149": 2.357, "In131": 2.491}, "bond_angles_degrees": [101.5, 103.3, 105.9], "iao_charge": -0.28, "iao_charge_in_the_clean_stack": -0.23}, {"atom": "P140", "bonds_angstrom": {"Ga136": 2.379, "Ga152": 2.394, "In132": 2.538}, "bond_angles_degrees": [108.1, 108.6, 114.7], "iao_charge": -0.08, "iao_charge_in_the_clean_stack": -0.23}], "distances_across_the_defect_angstrom": {"P158–P142": 3.47, "P156–P140": 3.51, "P158–P156": 3.66, "P156–P142": 3.69, "P158–P140": 3.83, "P142–P140": 3.89}, "largest_move_of_a_host_atom_angstrom": {"within 5 Å": 0.39, "beyond": 0.12}, "hirshfeld_spins": {"P140": 0.56, "P156": 0.09}, "hyperfine_couplings_MHz": [{"atom": "P140", "isotope": "P-31", "isotropic": 453.3, "principal_values": [238.9, 240.4, 880.5]}, {"atom": "P156", "isotope": "P-31", "isotropic": 239.3, "principal_values": [210.1, 211.9, 295.9]}, {"atom": "P143", "isotope": "P-31", "isotropic": 36.8, "principal_values": [17.6, 18.5, 74.4]}, {"atom": "P128", "isotope": "P-31", "isotropic": 37.9, "principal_values": [23.7, 24.3, 65.7]}], "localised_orbitals": [{"eV": -0.08, "spin": "up", "filling": 1.0, "share_on_the_near_atoms": 0.42, "largest_shares": {"P156": 0.19, "P140": 0.08, "P171": 0.03}}, {"eV": -0.03, "spin": "down", "filling": 1.0, "share_on_the_near_atoms": 0.53, "largest_shares": {"P156": 0.19, "P158": 0.15}}, {"eV": 0.2, "spin": "up", "filling": 1.0, "share_on_the_near_atoms": 0.64, "largest_shares": {"P142": 0.27, "P158": 0.19, "P125": 0.04}}, {"eV": 0.23, "spin": "down", "filling": 1.0, "share_on_the_near_atoms": 0.65, "largest_shares": {"P142": 0.27, "P158": 0.17}}, {"eV": 0.99, "spin": "down", "filling": 0.0, "share_on_the_near_atoms": 0.72, "largest_shares": {"P140": 0.47, "P156": 0.07}}], "included_correction_for_periodic_images_eV": 0.15, "near_atoms_angstrom": {"P156": [1.42, 1.16, 1.15], "P158": [-1.35, -1.24, 1.19], "P142": [-1.39, 1.23, -1.24], "P140": [1.54, -1.33, -1.32], "In163": [0.06, 2.66, 2.67], "Ga166": [-2.75, -0.08, 2.68], "In132": [-0.03, -2.74, -2.73], "In164": [-0.08, -2.74, 2.74], "In131": [-0.1, 2.76, -2.72], "Ga168": [2.78, 0.04, 2.71], "Ga150": [-2.77, -2.75, 0.08], "Ga149": [-2.77, 2.75, -0.08], "Ga134": [-2.79, 0.1, -2.73], "Ga151": [2.77, 2.75, 0.06], "Ga136": [2.83, 0.05, -2.77], "Ga152": [2.83, -2.81, 0.05], "P138": [-4.11, -1.41, -1.41]}}, "change of HSE06's formation energy in a cell of twice the area, eV": 0.02, "higher_forms_without_the_electronic_search": {"r²SCAN": [{"eV_higher": 1.01, "net_spin_moment_mu_B": 1, "new_bonds_angstrom": {"P140–P158": 2.22, "Ga150–In164": 2.77, "P156–P158": 2.22, "In164–Ga166": 2.76}, "broken_bonds_angstrom": {"Ga150–P158": 3.89, "P155–In164": 3.01, "P158–Ga166": 3.94, "In164–P172": 2.94}}, {"eV_higher": 1.29, "net_spin_moment_mu_B": 1, "new_bonds_angstrom": {"In132–Ga136": 2.78, "In132–Ga152": 2.76, "P140–P142": 2.21, "P140–P158": 2.23}, "broken_bonds_angstrom": {"P126–In132": 2.94, "In132–P141": 2.94, "Ga136–P140": 3.86, "P140–Ga152": 3.93}}]}}, {"charge": "−3", "formation_energy_eV": {"HSE06": 5.69, "HISS": 6.81, "r²SCAN": 4.96}, "in_HSE06": {"net_spin_moment_mu_B": 0, "atoms": [{"atom": "P158", "bonds_angstrom": {"Ga166": 2.343, "Ga150": 2.358, "In164": 2.494}, "bond_angles_degrees": [101.6, 102.8, 105.4], "iao_charge": -0.26, "iao_charge_in_the_clean_stack": -0.23}, {"atom": "P156", "bonds_angstrom": {"Ga168": 2.343, "Ga151": 2.358, "In163": 2.494}, "bond_angles_degrees": [101.6, 102.9, 105.4], "iao_charge": -0.26, "iao_charge_in_the_clean_stack": -0.23}, {"atom": "P142", "bonds_angstrom": {"Ga134": 2.338, "Ga149": 2.346, "In131": 2.492}, "bond_angles_degrees": [101.9, 102.7, 106.6], "iao_charge": -0.27, "iao_charge_in_the_clean_stack": -0.23}, {"atom": "P140", "bonds_angstrom": {"Ga136": 2.338, "Ga152": 2.346, "In132": 2.492}, "bond_angles_degrees": [101.9, 102.7, 106.5], "iao_charge": -0.27, "iao_charge_in_the_clean_stack": -0.23}], "distances_across_the_defect_angstrom": {"P158–P142": 3.43, "P156–P140": 3.43, "P158–P156": 3.64, "P158–P140": 3.66, "P156–P142": 3.66, "P142–P140": 3.73}, "largest_move_of_a_host_atom_angstrom": {"within 5 Å": 0.35, "beyond": 0.09}, "localised_orbitals": [{"eV": 0.18, "spin": "both", "filling": 1.0, "share_on_the_near_atoms": 0.56, "largest_shares": {"P158": 0.17, "P156": 0.17, "P140": 0.03, "P142": 0.03}}, {"eV": 0.47, "spin": "both", "filling": 1.0, "share_on_the_near_atoms": 0.67, "largest_shares": {"P158": 0.13, "P156": 0.13, "P142": 0.12, "P140": 0.12}}, {"eV": 0.52, "spin": "both", "filling": 1.0, "share_on_the_near_atoms": 0.64, "largest_shares": {"P140": 0.19, "P142": 0.19, "P156": 0.05, "P158": 0.05}}], "included_correction_for_periodic_images_eV": 0.31, "near_atoms_angstrom": {"P158": [-1.36, -1.21, 1.19], "P156": [1.36, 1.21, 1.2], "P142": [-1.4, 1.23, -1.21], "P140": [1.4, -1.23, -1.21], "In164": [-0.07, -2.73, 2.7], "In163": [0.07, 2.73, 2.7], "In131": [-0.08, 2.73, -2.71], "In132": [0.08, -2.73, -2.71], "Ga166": [-2.76, -0.07, 2.68], "Ga168": [2.76, 0.07, 2.68], "Ga136": [2.77, -0.08, -2.72], "Ga134": [-2.77, 0.08, -2.72], "Ga150": [-2.75, -2.74, 0.07], "Ga151": [2.75, 2.74, 0.07], "Ga149": [-2.78, 2.76, -0.09], "Ga152": [2.78, -2.76, -0.09], "P138": [-4.12, -1.41, -1.41]}}, "change of HSE06's formation energy in a cell of twice the area, eV": -0.02}], "charges_tried_and_not_held": {"r²SCAN": {"+3": "a hole lay in the stack's own filled states, wholly or in part"}}, "agreement_of_the_functionals": {"formation_energies_of_one_sign": "5 of 5"}, "run_times": ["r²SCAN relaxation in our DFT code (192 atoms): 93 s on 16 vCPUs (AMD EPYC).", "search of the defect's forms with the learned potential PET-MAD, 2 runs (191 atoms): 157 to 158 s each on 16 vCPUs (Intel Xeon).", "r²SCAN single point with a search for lower states in our DFT code (192 atoms): 129 s on 32 vCPUs (AMD EPYC).", "r²SCAN rough single points on the proposed forms in our DFT code, 8 runs (191 atoms): 217 to 263 s each on 16 vCPUs (AMD EPYC 9755, Intel Xeon 6975P-C).", "r²SCAN relaxation in our DFT code, 50 runs (191 to 192 atoms): 12 to 29 s each on one H100.", "relaxations with a learned potential, and not DFT, 10 runs (191 atoms): 2 to 9 s each on one shared H100.", "r²SCAN single point with a search for lower states in our DFT code, 5 runs (191 atoms): 14 to 32 s each on one H100.", "HSE06 relaxation in our DFT code (192 atoms): 200 s on 32 vCPUs (AMD EPYC).", "HSE06 single point with a search for lower states in our DFT code (192 atoms): 57 s on one H200.", "HSE06 relaxation in our DFT code, 13 runs (191 to 384 atoms): 16 to 192 s each on one H100.", "HSE06 single point with a search for lower states in our DFT code, 12 runs (191 atoms): 46 to 152 s each on one H100.", "HISS single point with a search for lower states in our DFT code, 5 runs (191 atoms): 64 to 67 s each on one H100.", "HISS single point with a search for lower states in our DFT code (192 atoms): 77 s on one H200.", "TASK single point with a search for lower states in our DFT code, 5 runs (191 atoms): 14 to 20 s each on one H100.", "TASK single point with a search for lower states in our DFT code (192 atoms): 100 s on 32 vCPUs (AMD EPYC).", "HSE06 single point with a search for lower states in our DFT code (191 atoms): 855 s on 60 vCPUs (AMD EPYC)."]}